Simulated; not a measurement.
{"formula": "EuTiO3", "space_group": "Pm-3m", "property": "the electronic and static permittivities, Born charges and optical vibrations at Γ", "method": {"name": "the dielectric response, starting from the crystal as relaxed in r²SCAN0", "program": "our DFT code", "run_in": "PBEsol+U", "as_run": ["A magnet's response isn't set up here in r²SCAN0, and r²SCAN gave no gap of 0.3 eV or more, so the crystal was relaxed again in PBEsol+U, with a U of 8.8 eV on Eu. Its cell is then 1.0% larger, and its gap on the k-mesh is 1.31 eV."], "in_general": "Perturbation theory gives the electronic permittivity and, except in most magnets, the Born charges. Where it can't take the ground state's functional, another stands in. Harmonic vibrations give the ions' part. Against measurements, r²SCAN's electronic permittivity was typically 5% off (HSE06's 2%), at worst 31% high or 66% low, and the top frequency 3%. Across 120 crystals, r²SCAN's static permittivity was typically 4% off below 20, and 21% above. Our DFT code gives the electrons' response and force constants. A repeat uses VASP. Our own scripts take slopes where runs give only forces or Berry phases, impose symmetry and sum rules, find the modes, and apply Gonze and Lee's formulas.", "caveats": ["In our tests on other crystals, without a U, PBEsol's electronic permittivity was typically 10% above measurement, and more at narrow gaps.", "In our tests r²SCAN's ε∞ was 7% above measurement in GaAs, but 29% in Cu₂O, whose band edge has d states."]}, "notes": ["Our DFT code calculated the response to a field and the vibrations at Γ by perturbation theory in PBEsol+U, for the relaxed crystal, in its magnetic order."], "caution": "Some of these results are doubtful; see the notes after them.", "values": {"electronic_permittivity": 6.91, "static_permittivity": null, "refractive_index": 2.629, "birefringence": 0, "lowest_optical_vibration_at_Γ_in_cm⁻¹": -81, "highest_vibration_at_Γ_without_the_longitudinal_shift_in_cm⁻¹": 527, "highest_vibration_at_Γ_with_the_longitudinal_shift_in_cm⁻¹": 737}, "structure": {"cell": {"a": 3.881}, "sites": [["Eu", "1a", 0, 0, 0], ["Ti", "1b", 0.5, 0.5, 0.5], ["O", "3c", 0, 0.5, 0.5]], "relaxed_in": "r²SCAN0", "starting_structure": "a measured one from the Crystallography Open Database"}, "notes_on_the_results": {"notes": ["A magnet's response isn't set up here in r²SCAN0, and r²SCAN gave no gap of 0.3 eV or more, so the crystal was relaxed again in PBEsol+U, with a U of 8.8 eV on Eu. Its cell is then 1.0% larger, and its gap on the k-mesh is 1.31 eV. In our tests on other crystals, without a U, PBEsol's electronic permittivity was typically 10% above measurement, and more at narrow gaps.", "Electronic permittivity ε∞, with the ions held: 6.91. Well below the gap and above the vibrations, the mean gives a refractive index of 2.629. In PBEsol+U, whose gaps are usually too narrow, the least direct gap is only 1.31 eV, so the index and the figures that follow from it may be too large. In our tests r²SCAN's ε∞ was 7% above measurement in GaAs, but 29% in Cu₂O, whose band edge has d states.", "Born charges in e, as means over directions: Eu +2.72, Ti +7.38, O −3.37 (principal values −5.79, −2.16 and −2.16).", "The static permittivity is too unsure to count as a result. A vibration at Γ is imaginary, at 81i cm⁻¹, so in PBEsol+U the crystal would distort, unless zero-point motion or heat holds it. The ions' response holds only at a minimum. Moving the atoms along the vibration at 81i cm⁻¹ would lower the space group to P4mm, R3m or Amm2, or further, depending on how its components are combined. From the electrons and the real vibrations alone, the static permittivity would be 17.8.", "Optical vibrations at Γ, without the longitudinal shift, in cm⁻¹: 81i* (×3), 138* (×3), 223 (×3), 527* (×3). Those marked * are infrared-active. The lowest one's kinetic energy is 77% O and 16% Ti, and the highest one's 100% O. With the field that a long polar wave brings, the highest frequency in any direction is 737 cm⁻¹, and that vibration's kinetic energy is 80% O and 20% Ti."], "on_the_method": {"caveats": ["In PBEsol+U, whose gaps are usually too narrow, the least direct gap is only 1.31 eV, so the index and the figures that follow from it may be too large.", "The static permittivity is too unsure to count as a result. A vibration at Γ is imaginary, at 81i cm⁻¹, so in PBEsol+U the crystal would distort, unless zero-point motion or heat holds it."]}}, "run_times": {"this_calculation": ["Our DFT code, r²SCAN single point, 2 runs (10 atoms, spin-polarised): 18 s (9×9×9 k-mesh) and 19 s (5×5×5 k-mesh) on 4 vCPUs (Intel Xeon).", "Our DFT code, r²SCAN relaxation (10 atoms, 7×7×7 k-mesh, spin-polarised, 5 steps): 10 s on 16 vCPUs (AMD EPYC).", "Our DFT code, r²SCAN+U single point, 2 runs (10 atoms, spin-polarised): 12 s (5×5×5 k-mesh) and 28 s (9×9×9 k-mesh) on 4 vCPUs (Intel Xeon).", "Our DFT code, r²SCAN+U relaxation (10 atoms, 7×7×7 k-mesh, spin-polarised, 5 steps): 6 s on 16 vCPUs (AMD EPYC).", "Our DFT code, PBEsol+U single point, 2 runs (10 atoms, spin-polarised): 7 s (5×5×5 k-mesh) and 8 s (7×7×7 k-mesh) on 4 vCPUs (AMD EPYC).", "Our DFT code, PBEsol+U relaxation (10 atoms, 5×5×5 k-mesh, spin-polarised, 5 steps): 21 s on 4 vCPUs (Intel Xeon).", "Our DFT code, PBEsol+U single point with band energies, 2 runs (10 atoms, 7×7×7 k-mesh, spin-polarised): 9 s (bands at 12 k-points) and 11 s (bands at 32 k-points) on 4 vCPUs (AMD EPYC).", "Our DFT code, PBEsol+U DFPT Γ-point phonons, permittivity and Born charges with their ground state (10 atoms, 6×6×6 k-mesh, 6×6×6 k-mesh for the field's response in a reduced basis, spin-polarised): 2.1 min on 16 vCPUs (Intel Xeon).", "Together these used 46 vCPU-minutes."]}}